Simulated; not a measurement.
{"formula": "Ag2AuIrCl8", "space_group": "P-1", "property": "band gap", "method": {"name": "HSE06, without phonons or spin–orbit coupling, but for the values that name the coupling", "program": "dft", "known_error": "We have no test on such crystals, and in our tests on nine compounds of Pd, Pt or Ir without moments, none an oxide, fluoride or chloride, HSE06 missed the measured gap by 0.3 eV on average, either way."}, "notes": ["In our tests on eight semiconductors of Ru or Ir, HSE06's gaps were 0.3 eV wider than measured on average, and r²SCAN's were the nearer in six.", "The change that spin–orbit coupling makes to the gap is from HSE06 made self-consistent with it.", "Coordinates of k are in the reciprocal axes of the conventional cell.", "The remaining notes are on the crystal's structure and ground state.", "The ground state's two gaps alone don't show whether spin–orbit coupling has inverted the bands.", "r²SCAN+rVV10 puts Cu's and Ag's filled d levels too high, so such a compound's gap is typically 1 to 2 eV too narrow, and can close."], "caution": "The crystal's structure or ground state is in some doubt; see the notes after the results.", "structure": {"cell": {"a": 6.125, "b": 6.52, "c": 7.642, "alpha": 73.81, "beta": 69.64, "gamma": 74.86}, "sites": [["Ag", "2i", 0.4496, 0.4102, 0.2836], ["Au", "1a", 0, 0, 0], ["Ir", "1b", 0, 0, 0.5], ["Cl", "2i", 0.2113, 0.0783, 0.6636], ["Cl", "2i", 0.2126, 0.6416, 0.5414], ["Cl", "2i", 0.1985, 0.6424, 0.0372], ["Cl", "2i", 0.2906, 0.0987, 0.2135]], "relaxed_in": "r²SCAN+rVV10", "starting_structure": "a calculated one from the Alexandria database"}, "values": {"band_gap_eV": 0.68, "gap_type": "indirect", "valence_top_at": "zone-boundary point k = (0.5, 0.5, 0)", "conduction_bottom_at": "zone-boundary point k = (0.5, 0.5, 0.5)", "least_direct_gap_eV": 1.0, "least_direct_gap_at": "Γ", "band_gap_with_spin_orbit_eV": 0.75, "least_direct_gap_with_spin_orbit_eV": 0.88}, "ground_state": {"method": "r²SCAN+rVV10", "program": "dft", "energy_above_hull_meV_per_atom": 24, "band_gap_eV": 0.0, "band_gap_with_spin_orbit_eV": 0.1, "magnetic_order": "none"}, "notes_on_the_results": {"notes": ["The structure was relaxed as a metal's, since r²SCAN+rVV10 leaves it no gap.", "The remaining notes are on the crystal's structure and ground state.", "The crystal's relaxation moved far from the starting structure."]}, "run_times": {"this_property": ["HSE06 single point with band energies, 5 runs (12 atoms): from 13 s (36 k-points, bands at 6 k-points) to 23 s (60 k-points, bands at 7 k-points) on 16 vCPUs, summing to 90 s.", "HSE06 single point, 3 runs (12 atoms): from 8 s (18 k-points) to 37 s (60 k-points) on 16 vCPUs, summing to 56 s.", "HSE06+SOC single point with band energies, 2 runs (12 atoms, 36 k-points): 2.1 min (bands at 7 k-points) and 3.0 min (bands at 1 k-point) on 32 vCPUs (Intel Xeon).", "Together these used 3.4 vCPU-hours."]}}